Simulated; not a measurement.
{"formula": "Hf2ZrNi4Bi2Sb2", "space_group": "I-42m", "property": "elastic stiffness", "method": {"name": "r²SCAN, from the stresses under strains of about 1% with the atoms relaxed, at 0 K", "program": "dft", "known_error": "In our tests of r²SCAN on semiconductors and insulators without moments, the bulk modulus was typically 6% from the measured one (167 crystals), and the shear modulus 4%, mostly too high (57)."}, "notes": ["The constants are the independent ones, in Voigt's notation, with x along a and y in the plane of a and b.", "The first three moduli are a polycrystal's, as Hill's means of Reuss's and Voigt's bounds, and they give the sound speeds and the Debye temperature. The hydrostatic bulk modulus is a single crystal's, in the limit of zero pressure. The minimum conductivity is Cahill's estimate of what vibrations alone would carry in the same solid fully disordered, at high temperature, and isn't the crystal's.", "An elastically stable crystal can still have unstable vibrations.", "The values leave out spin–orbit coupling.", "The remaining notes are on the crystal's structure and ground state.", "Without spin–orbit coupling, the gap in r²SCAN of a compound of Pb, Bi or Po can be far wider than the real one, as it is in PbTe and Bi₂Te₃."], "values": {"bulk_modulus_GPa": 113, "shear_modulus_GPa": 64.8, "young_modulus_GPa": 163, "poisson_ratio": 0.26, "elastically_stable": true, "elastic_constants_GPa": {"C11": 211, "C12": 68.6, "C13": 64.6, "C33": 200, "C44": 59.1, "C66": 65.7}, "density_g_per_cm3": 9.87, "hydrostatic_bulk_modulus_GPa": 113, "bulk_modulus_bounds_GPa": [113, 113], "shear_modulus_bounds_GPa": [64.6, 65.0], "universal_anisotropy_index": 0.03, "bulk_over_shear_modulus": 1.74, "young_moduli_along_x_y_z_GPa": [178, 178, 170], "linear_compressibilities_along_x_y_z_per_TPa": [2.85, 2.85, 3.16], "longitudinal_sound_speed_km_per_s": 4.49, "transverse_sound_speed_km_per_s": 2.56, "mean_sound_speed_km_per_s": 2.85, "debye_temperature_K": 309, "minimum_lattice_thermal_conductivity_W_per_m_K": 0.71}, "structure": {"cell": {"a": 6.101, "c": 12.155}, "sites": [["Hf", "4d", 0, 0.5, 0.25], ["Zr", "2a", 0, 0, 0], ["Ni", "8i", 0.2383, 0.2383, 0.1342], ["Bi", "4c", 0, 0.5, 0], ["Sb", "4e", 0, 0, 0.2621]], "relaxed_in": "r²SCAN", "starting_structure": "a calculated one from the Open Quantum Materials Database"}, "ground_state": {"method": "r²SCAN", "program": "dft", "energy_above_hull_meV_per_atom": 0, "magnetic_order": "none"}, "run_times": {"this_property": ["r²SCAN relaxation in a fixed cell for the elastic constants, 5 runs (11 atoms, 245 k-points): from 14 s (1 step) to 67 s (5 steps) on 16 vCPUs (AMD EPYC), summing to 3.6 min."]}}